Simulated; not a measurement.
{"formula": "C13H18ClNO2", "space_group": "P-1", "property": "electric field gradients and quadrupole couplings", "method": {"name": "r²SCAN+rVV10", "program": "dft", "known_error": "In our tests on 74 crystals, 83 quadrupole couplings of various elements lay typically 10% from the measured ones, and within 25% four times in five, though small ones can be far off."}, "notes": ["The gradients are for atoms at rest. Vzz is the tensor's principal value of largest size. A coupling is the size of eQVzz/h, for the isotope's tabulated quadrupole moment Q (Stone, IAEA, INDC(NDS)-0833, 2021). A site's number counts its element's sites in the structure's order.", "Our tests had no ²H, and no ¹⁴N in a molecule. Where water or a CH₃, NH₃ or NH₄ group turns, a measured coupling is an average, and can be far smaller.", "The remaining notes are on the crystal's structure and ground state.", "In a crystal of molecules, the gap in r²SCAN+rVV10 was typically 35 to 45% narrower than by G₀W₀ in our tests."], "caution": "Some of these results are doubtful; see the notes after them.", "structure": {"cell": {"a": 5.464, "b": 7.309, "c": 16, "alpha": 84.07, "beta": 89.76, "gamma": 71.96}, "sites": [["C", "2i", 0.0334, 0.1831, 0.3382], ["C", "2i", 0.0735, 0.7096, 0.747], ["C", "2i", 0.0754, 0.642, 0.373], ["C", "2i", 0.1242, 0.2501, 0.1849], ["C", "2i", 0.1291, 0.1653, 0.7837], ["C", "2i", 0.132, 0.7233, 0.2242], ["C", "2i", 0.167, 0.7751, 0.5942], ["C", "2i", 0.1811, 0.2453, 0.6367], ["C", "2i", 0.2292, 0.6279, 0.3034], ["C", "2i", 0.2522, 0.7853, 0.0749], ["C", "2i", 0.2842, 0.1493, 0.7144], ["C", "2i", 0.3083, 0.7079, 0.1549], ["C", "2i", 0.4543, 0.7636, 0.0106], ["H", "2i", 0.0894, 0.5171, 0.9018], ["H", "2i", 0.0556, 0.8645, 0.0537], ["H", "2i", 0.0909, 0.8557, 0.5337], ["H", "2i", 0.1023, 0.0273, 0.3332], ["H", "2i", 0.1359, 0.7269, 0.9136], ["H", "2i", 0.1405, 0.3151, 0.0531], ["H", "2i", 0.1428, 0.5535, 0.7421], ["H", "2i", 0.1534, 0.5678, 0.4338], ["H", "2i", 0.201, 0.2236, 0.3567], ["H", "2i", 0.2121, 0.0889, 0.8438], ["H", "2i", 0.2072, 0.0949, 0.1809], ["H", "2i", 0.2396, 0.7521, 0.7657], ["H", "2i", 0.2326, 0.6213, 0.5852], ["H", "2i", 0.2824, 0.3069, 0.1963], ["H", "2i", 0.3355, 0.8156, 0.6114], ["H", "2i", 0.4305, 0.5418, 0.3104], ["H", "2i", 0.4849, 0.0624, 0.72], ["H", "2i", 0.5086, 0.6279, 0.171], ["O", "2i", 0.3111, 0.2966, 0.9654], ["O", "2i", 0.3798, 0.807, 0.9343], ["N", "2i", 0.0051, 0.3365, 0.1014], ["Cl", "2i", 0.3778, 0.2215, 0.5503]], "relaxed_in": "r²SCAN+rVV10", "starting_structure": "a measured one from the Crystallography Open Database"}, "values": {"sites": {"C1": {"Vzz_1e21_V_per_m2": -0.57, "asymmetry": 0.7}, "C2": {"Vzz_1e21_V_per_m2": 0.47, "asymmetry": 0.89}, "C3": {"Vzz_1e21_V_per_m2": 2.56, "asymmetry": 0.25}, "C4": {"Vzz_1e21_V_per_m2": 3.32, "asymmetry": 0.17}, "C5": {"Vzz_1e21_V_per_m2": 3.36, "asymmetry": 0.2}, "C6": {"Vzz_1e21_V_per_m2": 2.7, "asymmetry": 0.22}, "C7": {"Vzz_1e21_V_per_m2": 0.46, "asymmetry": 0.31}, "C8": {"Vzz_1e21_V_per_m2": -3.61, "asymmetry": 0.65}, "C9": {"Vzz_1e21_V_per_m2": 2.94, "asymmetry": 0.12}, "C10": {"Vzz_1e21_V_per_m2": 2.76, "asymmetry": 0.45}, "C11": {"Vzz_1e21_V_per_m2": 2.54, "asymmetry": 0.3}, "C12": {"Vzz_1e21_V_per_m2": 3.38, "asymmetry": 0.46}, "C13": {"Vzz_1e21_V_per_m2": 3.67, "asymmetry": 0.26}, "H1": {"Vzz_1e21_V_per_m2": 2.87, "asymmetry": 0.04, "isotope": "2H", "quadrupole_coupling_size_MHz": 0.198, "highest_NQR_line_MHz": 0.15}, "H2": {"Vzz_1e21_V_per_m2": 2.78, "asymmetry": 0.07, "isotope": "2H", "quadrupole_coupling_size_MHz": 0.192, "highest_NQR_line_MHz": 0.148}, "H3": {"Vzz_1e21_V_per_m2": 2.83, "asymmetry": 0.02, "isotope": "2H", "quadrupole_coupling_size_MHz": 0.195, "highest_NQR_line_MHz": 0.148}, "H4": {"Vzz_1e21_V_per_m2": 2.72, "asymmetry": 0.03, "isotope": "2H", "quadrupole_coupling_size_MHz": 0.188, "highest_NQR_line_MHz": 0.142}, "H5": {"Vzz_1e21_V_per_m2": 2.02, "asymmetry": 0.07, "isotope": "2H", "quadrupole_coupling_size_MHz": 0.14, "highest_NQR_line_MHz": 0.107}, "H6": {"Vzz_1e21_V_per_m2": 1.98, "asymmetry": 0.05, "isotope": "2H", "quadrupole_coupling_size_MHz": 0.137, "highest_NQR_line_MHz": 0.104}, "H7": {"Vzz_1e21_V_per_m2": 2.69, "asymmetry": 0.03, "isotope": "2H", "quadrupole_coupling_size_MHz": 0.186, "highest_NQR_line_MHz": 0.141}, "H8": {"Vzz_1e21_V_per_m2": 2.86, "asymmetry": 0.07, "isotope": "2H", "quadrupole_coupling_size_MHz": 0.198, "highest_NQR_line_MHz": 0.152}, "H9": {"Vzz_1e21_V_per_m2": 2.73, "asymmetry": 0.02, "isotope": "2H", "quadrupole_coupling_size_MHz": 0.189, "highest_NQR_line_MHz": 0.143}, "H10": {"Vzz_1e21_V_per_m2": 2.69, "asymmetry": 0.08, "isotope": "2H", "quadrupole_coupling_size_MHz": 0.186, "highest_NQR_line_MHz": 0.143}, "H11": {"Vzz_1e21_V_per_m2": 2.69, "asymmetry": 0.08, "isotope": "2H", "quadrupole_coupling_size_MHz": 0.186, "highest_NQR_line_MHz": 0.143}, "H12": {"Vzz_1e21_V_per_m2": 2.68, "asymmetry": 0.03, "isotope": "2H", "quadrupole_coupling_size_MHz": 0.185, "highest_NQR_line_MHz": 0.14}, "H13": {"Vzz_1e21_V_per_m2": 2.78, "asymmetry": 0.02, "isotope": "2H", "quadrupole_coupling_size_MHz": 0.192, "highest_NQR_line_MHz": 0.145}, "H14": {"Vzz_1e21_V_per_m2": 2.73, "asymmetry": 0.07, "isotope": "2H", "quadrupole_coupling_size_MHz": 0.189, "highest_NQR_line_MHz": 0.145}, "H15": {"Vzz_1e21_V_per_m2": 2.78, "asymmetry": 0.03, "isotope": "2H", "quadrupole_coupling_size_MHz": 0.192, "highest_NQR_line_MHz": 0.146}, "H16": {"Vzz_1e21_V_per_m2": 2.86, "asymmetry": 0.07, "isotope": "2H", "quadrupole_coupling_size_MHz": 0.198, "highest_NQR_line_MHz": 0.152}, "H17": {"Vzz_1e21_V_per_m2": 2.9, "asymmetry": 0.06, "isotope": "2H", "quadrupole_coupling_size_MHz": 0.201, "highest_NQR_line_MHz": 0.154}, "H18": {"Vzz_1e21_V_per_m2": 2.83, "asymmetry": 0.05, "isotope": "2H", "quadrupole_coupling_size_MHz": 0.196, "highest_NQR_line_MHz": 0.149}, "O1": {"Vzz_1e21_V_per_m2": -11.5, "asymmetry": 0.75, "isotope": "17O", "quadrupole_coupling_size_MHz": 7.11, "highest_NQR_line_MHz": 1.96}, "O2": {"Vzz_1e21_V_per_m2": -13.2, "asymmetry": 0.47, "isotope": "17O", "quadrupole_coupling_size_MHz": 8.18, "highest_NQR_line_MHz": 2.36}, "N": {"Vzz_1e21_V_per_m2": 2.95, "asymmetry": 0.56, "isotope": "14N", "quadrupole_coupling_size_MHz": 1.46, "highest_NQR_line_MHz": 1.3}, "Cl": {"Vzz_1e21_V_per_m2": 34.6, "asymmetry": 0.13, "Vzz_axis": "towards a neighbouring C", "isotope": "35Cl", "quadrupole_coupling_size_MHz": 68.3, "highest_NQR_line_MHz": 34.2}}}, "ground_state": {"method": "r²SCAN+rVV10", "program": "dft", "energy_above_hull_meV_per_atom": 156, "magnetic_order": "none"}, "notes_on_the_results": {"notes": ["By Löwdin's projections, Cl's p orbital along the axis of Vzz holds 1.28 electrons, and the two across it 1.93 each on average. These counts move charge from anions to cations, so they compare only between sites with like neighbours, and to about 0.03 electron. In our tests such counts followed large changes of a gradient, but not always those of about 10%.", "Where the asymmetry is near 1, Vzz's sign and axis say little."]}, "run_times": {"this_property": ["r²SCAN+rVV10 single point with electric field gradients (70 atoms, 80 k-points): 52 s on 16 vCPUs (Intel Xeon).", "r²SCAN+rVV10 single point (70 atoms, 80 k-points): 34 s on 16 vCPUs (AMD EPYC).", "Together these used 23 vCPU-minutes."]}}